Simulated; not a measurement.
{"formula": "BN", "space_group": "Fmm2", "property": "core-level shift in X-ray photoemission", "of": {"line": "B 1s", "reference": "ZrB₂, in space group 191"}, "method": {"name": "r²SCAN without spin–orbit coupling, with a core electron taken out of one atom in a supercell of 64 atoms, and the valence electrons relaxed (ΔSCF). Our own script subtracts the reference crystal's result", "program": "VASP 6.6.1, with our DFT code and pydefect 0.10.1 for a charged supercell's images", "known_error": "In our tests on 31 lines of mostly covalent crystals with a gap and no oxygen or halogen, it missed the measured shifts by 0.3 eV on average, usually too high, and by about 0.9 in diamond, AlN and ZnS, while in ionic oxides most shifts were about 1 eV too high."}, "notes": ["The hole leaves the supercell charged. The screening part includes a correction of +0.67 eV for its periodic images, with the electrons' permittivity of 2.6 to 4.5 that our DFT code gives in r²SCAN.", "Counted from the valence band's top, as the known error's measurements of such crystals are too, a shift tells as much of that top as of the atom's charge. Counted from the Fermi level, as most spectra are, the line would lie higher by up to that top's real distance from the conduction band. The top is r²SCAN's, whose error differs between kinds of state, so a small shift between two crystals with unlike tops may be the functional's.", "A positive shift is a higher binding energy than the reference's. The initial-state part is from the level's depth in the ground state, and the screening part is positive where the hole is screened less well than in the reference. Satellites, vibrations and surfaces are left out.", "The level's depth is from the crystal's own cell, and the screening part from two runs of the supercell with the same settings, with the hole and without. There the hole's atom is a species of its own, and the others may have softer PAW files.", "The reference was calculated at its measured structure.", "The remaining notes are on the crystal's structure and ground state.", "The gap in r²SCAN+rVV10 is typically 20 to 30% too narrow, by our tests."], "structure": {"cell": {"a": 2.502, "b": 6.587, "c": 4.327}, "sites": [["B", "4a", 0, 0, 0], ["N", "4a", 0, 0, 0.3335]], "relaxed_in": "r²SCAN+rVV10", "starting_structure": "a calculated one from the Materials Project"}, "values": {"binding_energy_from_the_valence_band_top_eV": 188.44, "binding_energy_shift_eV": 0.54, "initial_state_part_eV": -1.65, "screening_part_eV": 2.19, "counted_from": "the valence band's top", "reference_counted_from": "the Fermi level"}, "ground_state": {"method": "r²SCAN+rVV10", "program": "our DFT code", "energy_above_hull_meV_per_atom": 0, "magnetic_order": "none"}, "run_times": {"this_property": ["Our DFT code, r²SCAN DFPT permittivity and Born charges with their ground state (2 atoms, 480 k-points, further k-points of its own for the field's response): 4 s on 4 vCPUs (AMD EPYC).", "pydefect, image-charge correction: 1 s on 4 vCPUs (AMD EPYC).", "Its runs, timed or not, include those on its reference."]}}